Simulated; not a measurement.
{"formula": "Cu6Hg3As4S12", "space_group": "R3", "property": "point defect", "of": {"defect": "Co on As's site", "site": ["As", "9b", 0.1698, 0.1164, 0.9906]}, "method": {"name": "DD-RSH-CAM supercell at one k-point, with the atoms held where r²SCAN left them after a search in PBEsol, and corrected for its size", "program": "VASP 6.6.1, with our DFT code for the band gap and the permittivities, and pydefect 0.10.1 for the correction", "known_error": "Only four levels of V to Ni in semiconductors were checked, which were 0.5 eV from measured ones on average and up to 1.2."}, "notes": ["Where Co has a partly filled d or f shell, its levels are less sure, since its structures and spins come from semilocal functionals, and a hybrid too can misplace such a shell.", "An electron that might trap itself beside it wasn't sought. Only the nearest neighbours are listed, so longer bonds may be left out.", "The remaining notes are on the crystal's structure and ground state.", "r²SCAN puts Cu's and Ag's filled d levels too high, so such a compound's gap is typically 0.6 to 1.1 eV too narrow, and can close."], "caution": "Some of these results are doubtful; see the notes after them.", "structure": {"cell": {"a": 13.78, "c": 9.332}, "sites": [["Cu", "9b", 0.0347, 0.5964, 0], ["Cu", "9b", 0.0515, 0.1551, 0.6728], ["Hg", "9b", 0.109, 0.3638, 0.9971], ["As", "3a", 0, 0, 0.3093], ["As", "9b", 0.1698, 0.1164, 0.9906], ["S", "9b", 0.0386, 0.6099, 0.754], ["S", "9b", 0.0588, 0.1665, 0.4266], ["S", "9b", 0.11, 0.3448, 0.7197], ["S", "9b", 0.1933, 0.1295, 0.7486]], "relaxed_in": "r²SCAN", "starting_structure": "a measured one from the Crystallography Open Database"}, "values": {"host_band_gap_eV": 1.51, "stable_charges": [0, -1], "transition_levels": [{"charges": "0/-1", "above_valence_band_eV": 0.41, "below_conduction_band_eV": 1.1}]}, "ground_state": {"method": "r²SCAN", "program": "our DFT code", "energy_above_hull_meV_per_atom": 29, "magnetic_order": "none"}, "notes_on_the_results": {"notes": ["Those differ slightly, which adds to the error of any difference between the runs, and can by itself fail a check.", "Charges from +2 to −4 were calculated, in a supercell of 50 atoms whose images lie 10.1 Å apart. There, at one mean-value k-point, away from Γ, VASP relaxed 41 defect structures with PBEsol, and then, with r²SCAN, the best at each charge that the defect held. A relaxation stops, often at its first step in the second functional, once it is predicted to gain under 4 meV more in the first or 8 meV in the second, and that gain is counted. One that runs out of steps may have up to 50 meV left. The size correction (after Kumagai and Oba) uses a static permittivity of 15.3 to 15.5 by axis, from our DFT code's perturbation theory with r²SCAN. That functional gives this crystal a direct gap of only 0.53 eV, so the permittivity is a rough one, from a coarse k-mesh that avoids the points of high symmetry. Of two sites it is on the one that is lowest at a charge of 0, by 0.20 eV in PBEsol. Its other charges were started only there, and on another site its levels may differ.", "VASP then ran DD-RSH-CAM on five of the defect's structures and on the perfect cell, with the atoms held. Those are the states that were stable in r²SCAN or might become so, with any other spin that lay lowest in PBEsol but that neither of the two could hold, and the hybrid hasn't tested any other charge. The valence-band top is the perfect cell's highest level, moved by r²SCAN's step from its k-point to the true top, and the gap of 1.5 eV is DD-RSH-CAM's by our DFT code. These values leave out spin–orbit coupling, which hardly changes the ground state's gap. DD-RSH-CAM's share of exact exchange falls from 100% at short range to 9% at long range, which is the inverse of the crystal's electronic permittivity, and is half way between at 0.4 Å. In our tests DD-RSH-CAM gives Cu₂O its measured gap, but makes those of CuCl, CuBr and CuI 0.5 to 0.8 eV too wide.", "As the Fermi level rises through the gap, the defect's charge goes from 0 to −1. (0/−1) lies 0.41 eV above the valence-band top and 1.10 eV below the conduction-band bottom. No positive state was found to be stable in the gap.", "Counting from the valence-band top, the study from r²SCAN's energies, in HSE06's gap of 1.2 eV, has (0/−1) at 0.54 eV. That puts (0/−1) 0.71 eV below HSE06's conduction-band bottom.", "At a charge of 0, with four unpaired electrons and 71% of the atoms' spin on one Co, it has 3 S at 2.16 to 2.19 Å, where As had 3 S at 2.28 to 2.33 Å, and lies 1.2 Å off the site. At a charge of −1, with three unpaired electrons and 95% of the atoms' spin on one Co, it has 3 S at 2.18 to 2.23 Å, where As had 3 S at 2.28 to 2.33 Å, and lies 1.3 Å off the site.", "At a charge of 0, DD-RSH-CAM leaves a force of 2.3 eV/Å, net of any in the perfect cell, on an atom, so that state might gain up to some tenths of an eV by relaxing."]}, "run_times": {"this_property": ["Our DFT code, r²SCAN DFPT permittivity and Born charges with their ground state (25 atoms, 100 k-points, further k-points of its own for the field's response): 3.4 min on 16 vCPUs (AMD EPYC).", "Our DFT code, RPA@r²SCAN dielectric matrix at one q-point with its ground state (25 atoms, 1 k-point, 2,134 empty bands, 100 eV screening cutoff): 28 s on 16 vCPUs (AMD EPYC).", "Our DFT code, DD-RSH-CAM single point (25 atoms, 28 k-points): 5.5 min on 16 vCPUs (AMD EPYC).", "Our DFT code, DD-RSH-CAM's screened stand-in single point with band energies (25 atoms, 28 k-points, bands at 2 k-points): 6.5 min on 16 vCPUs (AMD EPYC).", "Our DFT code, HSE06 single point with band energies (25 atoms, 28 k-points, bands at 2 k-points): 4.8 min on 16 vCPUs (AMD EPYC).", "Our DFT code, r²SCAN single point with band energies (25 atoms, 54 k-points, bands at 4 k-points): 15 s on 16 vCPUs (AMD EPYC).", "Our DFT code, r²SCAN DFPT permittivity and Born charges with their ground state (25 atoms, 3×3×3 k-mesh): 11 min on 16 vCPUs (AMD EPYC).", "Our DFT code, r²SCAN DFPT Γ-point phonons with their ground state (25 atoms, 3×3×3 k-mesh): 2.9 min on 16 vCPUs (AMD EPYC).", "pydefect, finite-size charge corrections, 50 runs: 2 to 3 s each on 4 vCPUs, summing to 2.0 min.", "Its runs, timed or not, include those on the perfect crystal, and the semilocal search for the defect's structures."]}}